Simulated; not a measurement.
{"material": "amorphous Ge₄₆In₆Se₄₈", "nominal_atomic_percent": {"Ge": 46.0, "In": 6.0, "Se": 48.0}, "how_its_cells_were_made": "A learned potential (a NEP) cooled 6 melts of about 100 atoms (starting temperature 1200 K) at 0.7 K/ps, under 0.3 GPa, and another, PET-MAD, annealed them. VASP, in r²SCAN+rVV10 without spin, then relaxed each glass's atoms and volume at 0 K. The melts were cooled under a load, which was chosen to bring six trial glasses near their measured densities. So fast a quench leaves more disorder than a real glass has, and the composition may really crystallise or unmix.", "cell": "Number 6 of 6. One cell's values scatter about the glass's.", "atoms_in_the_cell": {"Ge": 46, "In": 6, "Se": 48}, "structure": {"method": "A learned potential's quench, last relaxed in r²SCAN+rVV10 by our DFT code.", "cubic_cell_side_angstrom": 13.834, "positions_angstrom": {"Ge": [[2.7, 1.76, 0.05], [8.57, 11.73, 7.62], [12.81, 13.67, 4.02], [9.47, 2.11, 6.42], [9.62, 10.78, 12.07], [10.95, 4.95, 9.72], [4.56, 12.85, 6.83], [2.31, 8.11, 11.98], [13.25, 10.14, 1.16], [5.72, 6.77, 8.98], [13.5, 13.02, 11.82], [0.37, 7.66, 10.32], [10.43, 4.68, 5.48], [13.05, 8.32, 4.69], [10.46, 7.11, 11.11], [11.83, 9.78, 12.93], [9.51, 10.21, 3.46], [5.82, 6.59, 3.12], [6.74, 13.55, 4.06], [1.38, 7.87, 3.5], [4.88, 7.7, 12.41], [8.16, 6.0, 2.28], [2.56, 11.64, 0.39], [7.55, 1.72, 12.53], [13.23, 9.5, 6.99], [13.79, 6.05, 6.78], [4.44, 10.3, 1.57], [13.44, 5.23, 10.3], [6.05, 5.43, 5.38], [3.15, 5.94, 3.47], [12.85, 9.76, 10.67], [8.05, 8.25, 6.28], [7.16, 3.32, 9.39], [9.61, 13.44, 6.02], [1.09, 13.31, 5.46], [1.34, 10.9, 6.06], [6.29, 3.85, 12.9], [11.49, 6.47, 3.96], [10.94, 3.53, 1.66], [8.33, 5.78, 6.29], [6.95, 1.86, 7.39], [10.68, 13.33, 0.62], [4.26, 11.11, 11.12], [4.39, 3.51, 0.63], [0.59, 2.48, 12.73], [8.2, 5.46, 13.63]], "In": [[13.29, 2.28, 7.21], [4.7, 9.18, 6.1], [7.2, 12.74, 0.33], [3.78, 2.42, 4.13], [10.92, 12.81, 8.97], [0.29, 3.19, 2.78]], "Se": [[5.25, 3.91, 10.73], [4.04, 8.65, 10.2], [10.99, 1.9, 8.41], [13.49, 11.81, 9.54], [1.9, 4.15, 4.75], [1.24, 0.49, 7.59], [5.36, 12.66, 2.11], [8.23, 7.39, 12.16], [9.15, 11.12, 0.8], [12.44, 2.24, 4.67], [10.84, 13.12, 11.91], [12.2, 10.31, 3.4], [10.22, 4.3, 13.28], [8.94, 4.0, 3.33], [3.49, 13.63, 4.81], [3.23, 11.02, 7.7], [2.05, 1.23, 2.28], [4.33, 6.59, 6.73], [12.8, 1.99, 0.57], [6.82, 13.43, 11.74], [6.34, 11.69, 5.78], [5.54, 10.05, 13.1], [1.06, 8.42, 1.18], [5.19, 0.48, 8.52], [11.88, 12.68, 6.13], [9.75, 9.92, 6.19], [0.49, 12.26, 1.4], [1.94, 10.58, 12.07], [10.65, 9.2, 9.77], [12.75, 5.37, 2.15], [8.91, 2.45, 10.73], [6.65, 8.68, 4.23], [9.15, 12.96, 3.69], [5.21, 3.34, 6.36], [5.71, 3.02, 2.53], [10.0, 7.6, 2.39], [6.7, 8.96, 8.15], [8.68, 1.16, 0.75], [11.51, 6.35, 7.69], [0.83, 4.33, 8.34], [0.94, 4.77, 12.25], [2.72, 9.85, 4.28], [2.74, 5.21, 1.12], [0.01, 1.4, 10.73], [8.08, 5.54, 8.7], [1.19, 7.95, 7.99], [3.34, 13.51, 12.88], [12.01, 7.4, 12.94]]}}, "density": {"method": "The volume that VASP's r²SCAN+rVV10 gave after the learned potential's quench.", "known_error": "It was about 4% under the measured density in 32 chalcogenide glasses and films.", "g_per_cm3": 4.9}, "thermal_conductivity": {"method": "Calculated by the harmonic theory of Allen and Feldman, in r²SCAN+rVV10 without spin, by our plane-wave PAW DFT code. That relaxed the cell's atoms again at its volume, to 0.003 eV/Å, and found its force constants by perturbation theory, at 300 eV and Γ. They were interpolated to 4×4×4 wavevectors, with the long-ranged forces of the Born charges. A mode's diffusivity sums its couplings to the others by the heat flux, and we gave that sum's delta function a Gaussian's standard deviation of 0.43 meV, which is four spacings of the lower half of the modes. The modes have Bose–Einstein statistics, and the structure is frozen at every temperature. Anharmonicity, the long free paths of sound waves, any electrons' heat and a film's interfaces are left out.", "known_error": "It usually reads low, and it failed its check on changes. For about 35 chalcogenide glasses and films at room temperature, it gave a median of about 0.75 of the measured value, and 0.6 to 1.15 for eight in ten. Most bulk selenides read about 0.7, as did Ge₂Sb₂Te₅, the best-measured film, while one laboratory's films and two Te-rich glasses mostly read high. It followed the changes among bulk Ge–Ga–Se glasses, but among like tellurides it did worse than assuming none. Other temperatures are unchecked, and many such glasses soften or crystallise below 600 K.", "at_300_k_w_per_m_k": 0.207, "along_x_y_and_z_at_300_k_w_per_m_k": [0.211, 0.216, 0.194], "by_temperature_w_per_m_k": {"100 K": 0.181, "150 K": 0.196, "200 K": 0.202, "250 K": 0.205, "300 K": 0.207, "400 K": 0.209, "500 K": 0.209, "600 K": 0.21}}, "dielectric_response": {"method": "Perturbation theory in r²SCAN+rVV10 by our DFT code, on one shifted k-point, with the ions' part from the harmonic modes at Γ. One soft mode can dominate that part in a cell.", "known_error": "These weren't checked against measurements, and defect levels in a quenched cell's gap can inflate them. In 99 chalcogenide cells the electronic constant was a median 6% above that of a method in VASP, and the static one 9%. In this cell, the program warned that the k-points may be too few for this response.", "electronic_dielectric_constant": 13.4, "static_dielectric_constant": 23.6, "mean_born_charges_e": {"Ge": 1.81, "In": 3.13, "Se": -2.13}}, "run_times": ["r²SCAN+rVV10 relaxation, perturbation theory with a field and Allen–Feldman sums in our DFT code (100 atoms): 981 s on 16 vCPUs (AMD EPYC)."]}